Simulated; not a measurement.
{"formula": "MgHgZn2S4", "space_group": "I-42m", "property": "point defect", "of": {"defect": "interstitial H"}, "method": {"name": "HSE06 supercell at one k-point, with the atoms held where r²SCAN left them after a search in PBEsol, and corrected for its size", "program": "VASP 6.6.1, with our DFT code for the band gap and the permittivities, and pydefect 0.10.1 for the correction", "known_error": "Hydrogen's levels were 0.09 eV from measured ones on average in eight semiconductors."}, "notes": ["Charges from +1 to −1 were calculated, in a supercell of 48 atoms whose images lie 10.4 Å apart. There, at one mean-value k-point, away from Γ, VASP relaxed ten defect structures with PBEsol, and then, with r²SCAN, the best at each charge that the defect held. A relaxation stops, often at its first step in the second functional, once it is predicted to gain under 4 meV more in the first or 8 meV in the second, and that gain is counted. One that runs out of steps may have up to 50 meV left. The size correction (after Kumagai and Oba) uses a static permittivity of 9.9.", "VASP then ran HSE06 on four of the defect's structures and on the perfect cell, with the atoms held. Those are the states that were stable in r²SCAN or might become so, and the hybrid hasn't tested any other charge. The valence-band top is the perfect cell's highest level, moved by r²SCAN's step from its k-point to the true top, and the gap of 2.7 eV is HSE06's by our DFT code. These values leave out spin–orbit coupling, which hardly changes the ground state's gap.", "Only its likeliest places were calculated, so a lower one may have been missed. Only the nearest neighbours are listed, so longer bonds may be left out.", "The remaining notes are on the crystal's structure and ground state.", "The gap in r²SCAN is typically 20 to 30% too narrow, by our tests."], "caution": "Some of these results are doubtful; see the notes after them.", "values": {"host_band_gap_eV": 2.68, "stable_charges": null, "transition_levels": [{"charges": "+1/-1", "above_valence_band_eV": null, "below_conduction_band_eV": null}]}, "structure": {"cell": {"a": 5.544, "c": 11.337}, "sites": [["Mg", "2a", 0, 0, 0], ["Hg", "2b", 0, 0, 0.5], ["Zn", "4d", 0, 0.5, 0.25], ["S", "8i", 0.2406, 0.2406, 0.1358]], "relaxed_in": "r²SCAN", "starting_structure": "a calculated one from the Alexandria database"}, "ground_state": {"method": "r²SCAN", "program": "our DFT code", "energy_above_hull_meV_per_atom": 31, "magnetic_order": "none"}, "notes_on_the_results": {"notes": ["As the Fermi level rises through the gap, the defect's charge seems to go from +1 to −1. (+1/−1) isn't settled: at a charge of 0, the study in r²SCAN, with self-interaction taken out, traps its electron, and the hybrid binds it less than that study does, and by under 0.6 eV if at all, on a structure from that study. Whatever that state's energy, the charges +1 and −1 cross 2.32 eV above the valence-band top and 0.36 eV below the conduction-band bottom, so the donor level is at least that deep. The charge of −1 may not be stable at all, since the state at a charge of 0 may lie lower.", "Counting from the valence-band top, the study from r²SCAN's energies, in the same gap, has (+1/−1) at 2.24 eV.", "At a charge of +1, it has 1 S at 1.36 Å, and one Hg atom has moved 0.7 Å away from it. At a charge of −1, it has 1 Zn at 1.67 Å and 1 Mg at 1.94 Å, and one Zn atom has moved 0.8 Å towards it.", "These further numbers aren't settled. A state at a charge of 0 isn't counted, since a carrier is bound less than in r²SCAN with its self-interaction taken out. If it is counted, then by HSE06's own states, at +1, 0 and −1, (+1/0) lies 0.11 eV inside the conduction band.", "HSE06 often makes so wide a gap too narrow, by a few tenths of an eV or, in the widest, by over 2 eV, so levels may lie further from one edge or both than is given, and one just inside the true gap may be missed."]}, "run_times": {"this_property": ["Our DFT code, r²SCAN single point (8 atoms, 75 k-points): 6 s on 4 vCPUs (AMD EPYC).", "Our DFT code, HSE06 single point (8 atoms, 75 k-points): 24 s on 16 vCPUs (AMD EPYC).", "Our DFT code, r²SCAN single point with band energies (8 atoms, 147 k-points, bands at 4 k-points): 8 s on 4 vCPUs (AMD EPYC).", "Our DFT code, r²SCAN DFPT Γ-point phonons, permittivity and Born charges with their ground state (8 atoms, 5×5×5 k-mesh, further k-points of its own for the field's response): 35 s on 16 vCPUs (AMD EPYC).", "pydefect, finite-size charge corrections, 16 runs: 2 to 3 s each on 4 vCPUs (AMD EPYC), summing to 45 s.", "Its runs, timed or not, include those on the perfect crystal, and the semilocal search for the defect's structures."]}}